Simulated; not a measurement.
{"material": "amorphous Zr₅₄Nb₄₆", "family": "amorphous metals", "design": {"base": "Zr", "second": "Nb", "second_percent": 46, "third": null, "third_percent": 0, "fourth": null, "fourth_percent": 0}, "nominal_atomic_percent": {"Nb": 46.0, "Zr": 54.0}, "method": "One cell of this glass, which learned potentials quenched from the melt and DFT then relaxed. One cell's values scatter about the glass's. So fast a quench leaves more disorder than a real glass has, and the composition may really crystallise or unmix. VASP then calculated the cells in r²SCAN at one k-point, without spin. A cell counts as relaxed if no force is over 0.15 eV/Å. For the moduli, our DFT code relaxed the atoms of this cell further, to a tolerance of 0.01 eV/Å, in r²SCAN at one k-point, at VASP's volume and with spin treated as in VASP. Atoms moved by up to 0.17 Å, so the moduli are of a slightly different structure from the other values'. Our DFT code then relaxed the atoms again under each of six strains, at ±1%. A cell gives no moduli if an atom then moves by over 0.15 Å. One k-point is coarse for a metal, so a finer mesh could move the moduli either way. The moduli are Voigt's averages, an upper bound. Neighbours are counted within the mean of their solid-angle shells, and their means are over the atoms. The mean bond length averages each kind of bond's median. The formation energy is from the elements' crystals and molecules, whose runs had their own cutoff and k-meshes, with no correction.", "check_against_measurements": {"summary": "Against measurements on amorphous metals, this method's mean error, and its root-mean-square error in a change, were: density 3% high and 9% (31 cases); Young's modulus 9% low and 17% (58 cases, and 2 with no value). Over amorphous materials of all sorts, they were 1% high and 2% for 50 bond lengths, and 1% high and 13% for 53 coordination numbers. No formation energy or thermal conductivity was compared. Magnetisations were compared almost only for alloys rich in Fe, Co and Ni. The spins start parallel, so a dilute alloy can keep a moment here and really be no ferromagnet, as Co₄₅Y₅₅ did, with 0.12 T. Moduli for which DFT relaxed the atoms under strain, as here, weren't compared with measurements. In those that were, a learned potential proposed how the atoms shift, which relaxes them less fully, and so gives stiffer values. So this record's method is probably further below measured moduli, on average, than that comparison shows.", "properties": {"density": {"bar": "missed, with an error in a change of 9%, against a bar of 5.5% and 80% for predicting no change", "least_change_taken_as_resolved": "10%"}, "Young's modulus": {"bar": "unchecked", "least_change_taken_as_resolved": "22%"}}}, "atoms_in_the_cell": {"Nb": 46, "Zr": 54}, "density_g_per_cm3": 7.289, "youngs_modulus_gpa": 56.815, "mean_coordination": 12.5, "mean_bond_length_angstrom": 3.113, "formation_energy_ev_per_atom": 0.146, "bulk_modulus_gpa": 115.885, "shear_modulus_gpa": 20.03, "failures": [], "structure_from_the_learned_potential": {"cubic_cell_side_angstrom": 12.826, "positions_angstrom": {"Nb": [[5.879, 3.203, 12.057], [2.073, 6.676, 11.834], [1.527, 7.752, 9.11], [0.977, 9.232, 6.761], [7.18, 2.546, 5.42], [6.133, 12.674, 6.217], [5.73, 10.95, 3.988], [7.976, 7.947, 0.828], [9.216, 1.807, 9.341], [2.854, 11.424, 3.107], [12.777, 4.407, 11.629], [0.558, 10.881, 4.789], [5.236, 10.579, 8.816], [11.237, 12.813, 5.332], [12.015, 6.922, 7.571], [7.627, 7.177, 11.041], [11.814, 1.615, 7.715], [6.561, 6.093, 2.511], [10.267, 6.669, 12.443], [5.392, 4.232, 4.415], [1.198, 2.369, 10.219], [2.465, 1.315, 2.087], [1.35, 6.653, 5.942], [9.306, 3.849, 7.432], [11.701, 4.094, 8.868], [0.426, 1.577, 0.184], [10.546, 10.877, 3.511], [6.29, 9.687, 6.424], [10.61, 8.937, 1.492], [7.489, 12.12, 8.562], [1.765, 11.772, 0.411], [0.551, 12.008, 7.419], [8.976, 1.013, 6.649], [4.356, 2.184, 6.369], [7.886, 5.036, 0.286], [1.794, 2.127, 7.628], [10.735, 5.65, 5.706], [6.431, 7.836, 8.607], [3.615, 11.27, 11.2], [2.251, 10.363, 8.997], [12.189, 6.799, 10.49], [6.592, 0.942, 1.078], [9.772, 9.211, 11.641], [8.704, 11.055, 6.022], [0.009, 2.528, 3.174], [11.081, 9.972, 6.486]], "Zr": [[9.868, 4.398, 10.932], [3.798, 8.186, 7.383], [2.568, 3.595, 4.157], [11.52, 11.499, 12.786], [3.675, 0.213, 8.753], [1.485, 4.115, 1.313], [3.497, 5.029, 6.632], [5.537, 8.777, 2.162], [10.985, 3.735, 1.073], [8.515, 2.058, 12.276], [10.249, 2.818, 4.483], [10.578, 12.084, 8.527], [1.551, 5.007, 8.971], [9.505, 6.635, 8.956], [8.629, 9.589, 8.894], [8.995, 12.003, 11.15], [3.082, 9.086, 0.809], [8.261, 10.993, 1.228], [10.151, 0.829, 1.802], [6.088, 0.284, 10.984], [3.112, 4.197, 11.774], [6.609, 2.005, 8.309], [11.815, 8.159, 4.404], [8.123, 5.262, 4.835], [8.256, 8.845, 3.674], [7.829, 3.102, 2.469], [11.264, 1.601, 11.088], [8.76, 7.862, 6.386], [12.794, 6.795, 0.91], [3.302, 6.33, 2.58], [12.826, 12.581, 2.611], [6.59, 9.899, 11.587], [0.71, 12.407, 10.413], [4.134, 3.065, 9.333], [5.601, 7.235, 5.035], [9.84, 6.163, 2.559], [11.918, 9.597, 9.333], [4.925, 1.036, 3.713], [1.628, 0.857, 5.082], [4.46, 5.973, 9.654], [0.548, 9.591, 2.146], [4.863, 11.739, 1.056], [4.033, 8.556, 10.684], [2.86, 8.805, 4.282], [3.476, 1.252, 12.123], [0.738, 9.327, 11.753], [6.38, 5.026, 7.252], [3.461, 11.303, 6.152], [5.214, 6.463, 12.755], [7.158, 4.476, 9.985], [4.75, 3.592, 1.679], [0.096, 3.859, 6.15], [8.108, 0.083, 3.804], [0.065, 5.451, 3.565]]}}, "structure_relaxed_by_dft": {"cubic_cell_side_angstrom": 12.797, "positions_angstrom": {"Nb": [[6.486, 2.72, 12.009], [2.37, 6.569, 12.085], [0.966, 7.499, 9.341], [0.896, 9.2, 6.997], [6.879, 2.597, 5.219], [5.909, 12.608, 6.102], [5.767, 10.712, 4.11], [8.155, 7.871, 0.772], [8.713, 1.679, 9.449], [2.991, 11.094, 3.21], [0.001, 5.444, 11.329], [0.603, 10.75, 4.896], [5.103, 10.479, 8.819], [11.36, 0.255, 5.25], [11.272, 7.774, 7.591], [8.123, 7.043, 10.941], [11.134, 2.377, 7.471], [6.754, 6.088, 2.426], [10.55, 6.623, 12.697], [5.288, 4.466, 4.238], [1.236, 2.967, 10.997], [2.458, 0.948, 2.088], [0.776, 6.431, 6.556], [8.695, 3.684, 7.326], [11.875, 4.948, 8.613], [0.133, 1.347, 0.311], [10.535, 10.757, 3.595], [6.301, 9.601, 6.659], [10.749, 8.882, 1.58], [7.451, 11.995, 8.33], [1.842, 11.54, 0.418], [0.657, 12.096, 7.519], [8.708, 1.059, 6.416], [3.852, 2.455, 6.443], [8.097, 4.905, 0.195], [1.032, 1.947, 8.319], [10.903, 5.365, 6.023], [6.34, 7.813, 8.836], [3.775, 11.341, 11.209], [2.152, 10.308, 9.125], [10.972, 7.361, 10.169], [6.879, 0.812, 0.914], [9.858, 9.374, 11.761], [8.58, 11.169, 5.89], [12.742, 2.443, 3.145], [11.071, 10.339, 6.542]], "Zr": [[9.903, 4.393, 10.675], [3.586, 7.993, 7.508], [2.718, 3.276, 3.798], [11.552, 11.505, 0.061], [3.588, 0.15, 8.518], [1.64, 3.847, 0.957], [3.173, 5.445, 5.87], [5.698, 8.787, 1.895], [11.237, 3.791, 0.805], [9.131, 1.793, 12.372], [10.185, 3.001, 4.524], [10.546, 12.459, 8.294], [1.95, 4.774, 8.739], [8.853, 6.256, 8.268], [8.848, 9.461, 8.834], [9.09, 11.89, 10.935], [3.154, 9.023, 0.931], [8.352, 10.961, 1.118], [10.34, 0.862, 2.139], [6.161, 0.13, 10.803], [3.887, 4.246, 11.831], [6.266, 1.922, 8.032], [11.829, 8.069, 4.603], [8.112, 5.367, 4.973], [8.187, 8.869, 3.51], [8.025, 3.133, 2.404], [11.457, 1.69, 10.533], [8.915, 8.128, 6.022], [0.275, 6.56, 1.339], [3.578, 6.107, 2.282], [0.09, 12.353, 2.713], [6.571, 9.77, 11.512], [1.055, 12.693, 10.571], [4.063, 2.826, 9.462], [5.52, 7.495, 4.857], [9.966, 6.007, 2.753], [11.954, 10.171, 9.544], [4.878, 0.952, 3.645], [1.886, 0.664, 5.123], [4.393, 6.02, 9.638], [0.578, 9.407, 2.269], [4.921, 11.709, 1.149], [3.622, 8.591, 10.738], [2.445, 8.273, 4.412], [3.565, 1.301, 12.245], [0.399, 8.855, 11.945], [5.873, 5.053, 7.165], [3.419, 10.872, 6.199], [5.583, 6.664, 12.439], [6.938, 4.455, 9.953], [5.076, 3.394, 1.616], [0.585, 3.411, 6.03], [7.958, 0.069, 3.635], [0.339, 5.365, 3.826]]}}, "run_times": ["tight r²SCAN relaxation in our DFT code, 6 runs (100 atoms): 42 to 92 s each on 16 vCPUs (AMD EPYC).", "r²SCAN relaxations in our DFT code at a strain of each sign, 20 runs (100 atoms): 58 to 200 s each on 16 vCPUs (AMD EPYC, Intel Xeon)."]}